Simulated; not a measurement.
{"formula": "CaY2F8", "space_group": "C2/m", "property": "relaxed structure and formation energy", "method": {"name": "r²SCAN", "program": "dft", "known_error": "On oxides and halides in our tests, it missed measured formation enthalpies by 0.07 eV per atom and volumes by 1% on average. Its competing phases and elements may have used any of our builds. Put on one zero, their energies agreed within 0.13 meV per atom in nine of ten, but about one magnetic run in fifty ended in another state."}, "notes": ["A learned potential took the relaxation's first steps, and DFT finished it. No distortion of lower symmetry was looked for, except any that an order of spins or orbitals brings, so the crystal may be unstable against one.", "The hull is built from a list of measured and predicted phases of these elements, in the same method. Most of those were relaxed by a learned potential and then loosely by DFT, which in a few left the potential's cell as it was.", "In our tests the cohesive energies of 22 transition metals missed by 0.4 eV per atom on average, and a compound carries its elements' errors in proportion.", "A label such as F1 counts that element's sites, in the structure's order.", "The formation energy is relative to fcc Ca, hcp Y (ferromagnetic in r²SCAN, unlike the real metal; the moments lower that metal by about 40 meV per Y atom) and F₂ molecules.", "Our list of phases has no other structure of this formula, so none was compared.", "The gap of a halide in r²SCAN is typically 25 to 35% too narrow, by our tests."], "caution": "Some of these results are doubtful; see the notes after them.", "values": {"formation_energy_eV_per_atom": -4.356, "energy_above_hull_meV_per_atom": 64, "cohesive_energy_eV_per_atom": 5.93, "band_gap_eV": 7.84, "gap_is_direct": false, "least_direct_gap_eV": 7.88, "density_g_per_cm3": 4.42, "volume_Å3_per_atom": 12.62, "magnetic_order": "none", "dimensions_of_bonding": 3, "is_polar": false, "nearest_neighbours_Å": {"Y–F": 2.25, "Ca–F": 2.36}, "neighbours": {"Ca": "12 F (4 at 2.36 to 2.44 and 8 at 2.76 to 2.81 Å) [CaF₁₂ cuboctahedron]", "Y": "8 F (2 at 2.25, 4 at 2.26 and 2 at 2.27 Å) [YF₈ square antiprism]", "F1": "2 Y at 2.26 Å and 1 Ca at 2.36 Å", "F2": "2 Y at 2.27 Å and 1 Ca at 2.44 Å", "F3": "2 Y at 2.25 and 2.26 Å (109° apart) and 2 Ca at 2.76 and 2.81 Å"}, "shortest_distances_of_other_pairs_Å": {"Y–Y": 3.62, "Ca–Y": 3.83}, "lowest_mixture_of_other_formulas": [{"formula": "YF3", "space_group": "Pnma", "share_of_atoms": 0.727, "formation_energy_eV_per_atom": -4.486, "structure_is_from": "the Materials Project"}, {"formula": "CaF2", "space_group": "Fm-3m", "share_of_atoms": 0.273, "formation_energy_eV_per_atom": -4.245, "structure_is_from": "the Materials Project"}], "energy_above_that_mixture_meV_per_atom": 64}, "structure": {"cell": {"a": 6.805, "b": 10.029, "c": 4.189, "beta": 103.78}, "sites": [["Ca", "2a", 0, 0, 0], ["Y", "4h", 0, 0.3195, 0.5], ["F", "4g", 0, 0.2354, 0], ["F", "4i", 0.3676, 0, 0.1954], ["F", "8j", 0.1918, 0.1327, 0.5813]], "relaxed_in": "r²SCAN", "before_relaxation": {"source": "a guess, made by putting other elements into another crystal's structure, and relaxing or resizing it with learned potentials", "space_group": "C2/m", "cell": {"a": 6.811, "b": 9.982, "c": 4.205, "beta": 103.79}, "sites": [["Ca", "2a", 0, 0, 0], ["Y", "4h", 0, 0.3193, 0.5], ["F", "4g", 0, 0.2352, 0], ["F", "4i", 0.3681, 0, 0.1936], ["F", "8j", 0.1918, 0.132, 0.58]]}}, "notes_on_the_results": {"notes": ["In a separate calculation of its elastic constants at 0 K, a strain lowered the structure's energy, so it came out mechanically unstable. These values are for it undistorted.", "Through its 12 F, Ca shares faces with 2 Ca and 4 Y, edges with 4 Y, and corners with 4 Y. Through its 8 F, Y shares faces with 2 Ca, edges with 2 Ca and 3 Y, and corners with 2 Ca and 2 Y.", "The relaxed crystal is itself among the listed phases, one built by analogy with a form of BaY₂F₈.", "No moments survive from a start with parallel spins.", "The band gap is indirect, from the zone-boundary point k = (0, 1, 0.5) to Γ. The least direct gap lies at Γ. Here k is in the reciprocal axes of the conventional cell."]}, "run_times": {"relaxation_and_ground_state": ["The learned potential PET-MAD, first guess at the structure, which DFT may not use (11 atoms): 17 s on 4 vCPUs (AMD EPYC).", "r²SCAN single point, 2 runs (11 atoms): 10 s (80 k-points, spin-polarised) and 14 s (288 k-points) on 4 vCPUs (AMD EPYC).", "r²SCAN relaxation (11 atoms, 80 k-points, 5 steps): 12 s on 4 vCPUs (AMD EPYC).", "r²SCAN single point with band energies (11 atoms, 80 k-points, bands at 129 k-points): 5 s on 16 vCPUs (AMD EPYC).", "r²SCAN single point with band energies (11 atoms, 80 k-points, bands at 19 k-points): 8 s on 4 vCPUs (AMD EPYC).", "Together these used 5.4 vCPU-minutes."]}}